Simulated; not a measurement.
{"formula": "Y2IrGeSi", "space_group": "C2/m", "property": "magnetic ground state among collinear orders", "method": {"name": "r²SCAN", "program": "dft", "known_error": "On metals with no moment on V to Ni or in an f shell in our tests, it told rightly whether a magnet has a net moment or is an antiferromagnet in 4 of 7, gave moments to 7 of 18 that have no magnetic order, and made weak magnets' moments several times too large. Its competing phases and elements may have used one too. Put on one zero, their energies agreed within 0.13 meV per atom in nine of ten, but about one magnetic run in fifty ended in another state."}, "notes": ["The moments are spins alone, and a site's is that within a sphere whose radius is about 0.4 of its atom's shortest bond.", "A label such as Y1 counts that element's sites, in the structure's order.", "The values with spin–orbit coupling rest on a further run, with no atom moved and the spins started along c. All the others leave it out.", "The polarisation is averaged over about 0.1 eV."], "caution": "Some of these results are doubtful; see the notes after them.", "values": {"magnetic_order": "ferromagnetic", "kind_of_order_is_decided_in_this_method": true, "net_moment_μB_per_formula_unit": 0.52, "magnetisation_T": 0.06, "site_moments_μB": {"Y1": 0.03, "Y2": 0.15}, "spin_polarisation_at_fermi_level_percent": 13, "with_spin_orbit": {"net_spin_moment_μB_per_formula_unit": 0.5}, "without_it_on_the_same_k_points": {"net_spin_moment_μB_per_formula_unit": 0.49}, "list_of_orders": [{"order": "parallel spins", "energy_meV_per_magnetic_atom": 0}, {"order": "no moments", "energy_meV_per_magnetic_atom": 23}]}, "structure": {"cell": {"a": 10.669, "b": 4.21, "c": 10.16, "beta": 118.86}, "sites": [["Y", "4i", 0.0053, 0, 0.1755], ["Y", "4i", 0.1838, 0, 0.6081], ["Ir", "4i", 0.2677, 0, 0.1173], ["Ge", "4i", 0.4856, 0, 0.6266], ["Si", "4i", 0.3552, 0, 0.9343]], "relaxed_in": "r²SCAN", "starting_structure": "a calculated one from the Open Quantum Materials Database"}, "ground_state": {"method": "r²SCAN", "program": "dft", "energy_above_hull_meV_per_atom": 25}, "notes_on_the_results": {"notes": ["By their coarse meshes of k-points, the list's energies can be several meV off.", "DFT often gives a metal weak moments that the real one lacks, so this one's may not be real.", "This is the lowest state found from 14 collinear starts. The list's distances and energies, per magnetic atom, are from rougher runs with fewer k-points, on the structure relaxed from parallel spins. With the two compared states relaxed and with the full k-points, the best other state lies 10.2 meV per magnetic atom higher. Most of the moment lies outside the spheres of the atoms that count as magnetic, so these energies aren't couplings between those atoms' spins. The atoms that count as magnetic here are half of the Y."]}}